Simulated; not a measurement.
{"formula": "K2NaFeO3", "space_group": "Cmme", "property": "magnetic ordering temperature, exchange couplings and magnons", "method": {"name": "r²SCAN linear response, with a classical Monte Carlo", "program": "The DFT code and UppASD 6.0.2", "known_error": "On insulators it came within a fifth of the measured ordering temperature for 10 of 16 in our first test, but within a quarter for only 3 of 11 in a second, where it gave 0.5 to 5 times the measured one."}, "notes": ["The spins are turned slightly, with all the electrons free to relax, and the energy is mapped on E = −Σ J e·e over pairs of unit vectors, so a positive J favours parallel spins.", "The magnons are from linear spin-wave theory without anisotropy.", "The response is on a k-mesh of 45 points, with 292 empty bands and a smearing of 0.05 eV.", "The response leaves out the U with which the crystal was relaxed.", "The Curie–Weiss temperature is much rougher than an ordering temperature, and can have the wrong sign where couplings compete.", "A coupling's neighbours are the number of such pairs that an atom of its first site has, on average.", "With the same couplings, quantum spins S would have mean-field and Curie–Weiss temperatures (S + 1)/S times as large as these classical ones.", "For Cr, Mn, Fe and Ni, r²SCAN's couplings are about 1.1 to 1.7 times too strong (judging by Alaei et al., arXiv:2504.15764). Classical spins order too low, which partly hides that in the temperature.", "An element's sites are numbered as they come in the structure.", "The remaining notes are on the crystal's structure and ground state.", "In our tests on oxides, the gap in r²SCAN with a U missed measured ones by 0.5 eV on average, and was about as often too wide as too narrow.", "r²SCAN+U can choose the wrong magnetic order, or give one to a crystal that really has none."], "structure": {"cell": {"a": 6.209, "b": 10.982, "c": 6.671}, "sites": [["K", "4a", 0.25, 0, 0], ["K", "4g", 0, 0.25, 0.3433], ["Na", "4b", 0.25, 0, 0.5], ["Fe", "4g", 0, 0.25, 0.8342], ["O", "4e", 0.25, 0.25, 0], ["O", "8m", 0, 0.1063, 0.6862]], "relaxed_in": "r²SCAN+U (U = 2.5 eV on Fe)", "starting_structure": "a calculated one from the Materials Project"}, "values": {"neel_temperature_K": 140, "mean_field_temperature_K": 821, "curie_weiss_temperature_K": -816, "model_keeps_the_order": true, "magnon_bandwidth_meV": 90, "fastest_magnon_speed_km_per_s": 42, "slowest_magnon_speed_km_per_s": 8.5, "mean_spins_with_what_they_induce_μB": {"Fe": 4.75}, "chief_couplings": [{"pair": "Fe–Fe", "distance_Å": 3.81, "neighbours": 2, "spins": "opposed", "J_meV": -104.3}, {"pair": "Fe–Fe", "distance_Å": 6.31, "neighbours": 4, "spins": "opposed", "J_meV": -0.25}, {"pair": "Fe–Fe", "distance_Å": 7.07, "neighbours": 2, "spins": "opposed", "J_meV": -1.0}]}, "ground_state": {"method": "r²SCAN+U", "program": "dft", "energy_above_hull_meV_per_atom": 0, "magnetic_order": "antiferromagnetic"}, "notes_on_the_results": {"notes": ["In this calculation it is an insulator. The moment on O2 (0.22 μB) counts as induced, and not as a spin.", "All of one atom's couplings add up to: Fe +212 meV. In such a sum each counts as positive where it favours this order. The model fades them out between 7 and 14 Å, and each sum is of the faded ones, though the chief couplings are given whole. In the model, parallel spins lie 212 meV per spin above this order, with the structure held.", "In the model this order is stable against every small turn, so no spiral, canting or other order lies lower."]}, "run_times": {"this_property": ["r²SCAN single point (28 atoms, 45 k-points, spin-polarised, light settings): 10 s on 16 vCPUs (AMD EPYC).", "r²SCAN single point with exchange couplings (28 atoms, 45 k-points, spin-polarised): 3.0 min on 16 vCPUs (AMD EPYC).", "UppASD, classical Heisenberg Monte Carlo temperature scan with the model's ground state and spin waves (4 spins and 192 couplings per cell, supercells of some thousands of spins): 20 s on 16 vCPUs (Intel Xeon).", "Together these used 57 vCPU-minutes."]}}